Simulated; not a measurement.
{"formula": "ZrTi3Nb", "space_group": "C2/m", "property": "magnetic ground state among collinear orders", "method": {"name": "r²SCAN", "program": "dft", "known_error": "On metals with no moment on V to Ni or in an f shell in our tests, it told rightly whether a magnet has a net moment or is an antiferromagnet in 4 of 7, gave moments to 7 of 18 that have no magnetic order, and made weak magnets' moments several times too large. Its competing phases and elements may have used any of our builds. Put on one zero, their energies agreed within 0.13 meV per atom in nine of ten, but about one magnetic run in fifty ended in another state."}, "notes": ["The moments are spins alone, and a site's is that within a sphere whose radius is about 0.4 of its atom's shortest bond.", "A label such as Ti1 counts that element's sites, in the structure's order."], "caution": "Some of these results are doubtful; see the notes after them.", "structure": {"cell": {"a": 17.353, "b": 3.396, "c": 6.518, "beta": 102.82}, "sites": [["Zr", "4i", 0.1913, 0, 0.3361], ["Ti", "4i", 0.0073, 0, 0.2302], ["Ti", "4i", 0.1983, 0, 0.8405], ["Ti", "4i", 0.4116, 0, 0.4367], ["Nb", "4i", 0.4003, 0, 0.9969]], "relaxed_in": "r²SCAN", "starting_structure": "a calculated one from the Alexandria database"}, "values": {"magnetic_order": "antiferromagnetic", "kind_of_order_is_decided_in_this_method": false, "net_moment_μB_per_formula_unit": 0.0, "site_moments_μB": {"Zr": [0.22, -0.22], "Ti1": [0.41, -0.41], "Ti2": [0.66, -0.66], "Ti3": [0.14, -0.14], "Nb": [0.06, -0.06]}, "list_of_orders": [{"order": "the ground state's order (spins opposed in all of the Ti1–Ti1 pairs at 2.92 Å, half of the Ti2–Ti2 pairs at 5.38 Å and all at 7.30 Å)", "energy_meV_per_magnetic_atom": -0.7}, {"order": "spins opposed in half of the Ti2–Ti3 pairs at 2.86 Å, half of the Ti2–Ti2 pairs at 5.38 Å and 4/5 at 7.30 Å", "energy_meV_per_magnetic_atom": -0.3}, {"order": "spins opposed in all of the Ti2–Ti2 pairs at 5.38 Å and 4/5 at 7.30 Å (0.6 μB on only 1/3 of the Ti)", "energy_meV_per_magnetic_atom": 0.0}, {"order": "parallel spins (0.2 to 0.6 μB on only 2/3 of the Ti)", "energy_meV_per_magnetic_atom": 0}]}, "ground_state": {"method": "r²SCAN", "program": "dft", "energy_above_hull_meV_per_atom": 97}, "notes_on_the_results": {"notes": ["By their coarse meshes of k-points, the list's energies can be several meV off.", "The magnetic order is undecided, since the lowest states are too close to rank with confidence. One of them has a net moment of 1.1 μB per formula unit, and the values are for another. Spins are opposed in all of the Ti1–Ti1 pairs at 2.96 Å and in half of the Ti2–Ti2 pairs at 2.96 Å. DFT often gives a metal weak moments that the real one lacks, so this one's may not be real.", "This is the lowest state found from 13 collinear starts. The list's distances and energies, per magnetic atom, are from rougher runs with fewer k-points, on the structure relaxed from parallel spins. With the two compared states relaxed and with the full k-points, this state lies 2.5 meV per magnetic atom below parallel spins. The list leaves out further states, from 0.0 up. The atoms that count as magnetic here are 2/3 of the Ti.", "In its magnetic order, a distortion strains the crystal by up to 0.5% and shifts atoms by up to 0.01 Å, which is averaged out in the structure that is given."]}}